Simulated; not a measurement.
{"formula": "ScFe6Ge4", "space_group": "R-3m", "property": "Raman spectrum", "method": {"name": "harmonic modes at Γ, from force constants by displacements in r²SCAN", "program": "The DFT code, with our own scripts for the modes and their symmetries", "known_error": "In our tests on 8 metals, half of 23 measured Raman lines were met within 2.1%, but three were 13 to 15% off."}, "notes": ["Only a few kinds of bond are examined in naming a mode's motion, so it may also stretch others.", "The lines' areas aren't calculated.", "Scattering by magnons is left out.", "The k-points can move a metal's low modes far: in our tests a denser mesh raised one by half in one metal, and made a large imaginary one real in another.", "The remaining notes are on the crystal's structure and ground state.", "r²SCAN can give a metal moments that are too large, or that the real one lacks, and can choose the wrong order."], "caution": "Some of these results are doubtful; see the notes after them.", "structure": {"cell": {"a": 5.095, "c": 19.977}, "sites": [["Sc", "3a", 0, 0, 0], ["Fe", "18h", 0.1623, 0.8377, 0.4368], ["Ge", "6c", 0, 0, 0.1306], ["Ge", "6c", 0, 0, 0.3329]], "relaxed_in": "r²SCAN", "starting_structure": "a calculated one from the Materials Cloud three-dimensional crystals database, as copied in the data set Massive Atomic Diversity"}, "values": {"lines_allowed_by_symmetry": 9, "strongest_line_cm-1": null, "strongest_line_percent_of_area": null, "strongest_line_efficiency_1e-9_per_cm_per_sr": null, "total_efficiency_1e-9_per_cm_per_sr": null, "lines": [{"frequency_cm-1": 83, "symmetry": "Eg", "kinetic_energy_and_motion": "Fe 61%, Ge 39%"}, {"frequency_cm-1": 141, "symmetry": "Eg", "kinetic_energy_and_motion": "Ge 76%, Fe 24%"}, {"frequency_cm-1": 166, "symmetry": "Eg", "kinetic_energy_and_motion": "Fe 62%, Ge 38%"}, {"frequency_cm-1": 172, "symmetry": "A1g", "kinetic_energy_and_motion": "Fe 70%, Ge 30%"}, {"frequency_cm-1": 199, "symmetry": "A1g", "kinetic_energy_and_motion": "Ge 77%, Fe 23%"}, {"frequency_cm-1": 222, "symmetry": "Eg", "kinetic_energy_and_motion": "Fe 79%, Ge 21%; stretches Fe–Ge"}, {"frequency_cm-1": 248, "symmetry": "A1g", "kinetic_energy_and_motion": "Ge 67%, Fe 33%; stretches Fe–Ge"}, {"frequency_cm-1": 278, "symmetry": "Eg", "kinetic_energy_and_motion": "Fe 74%, Ge 26%; stretches Fe–Ge"}, {"frequency_cm-1": 316, "symmetry": "A1g", "kinetic_energy_and_motion": "Fe 74%, Ge 26%; stretches Fe–Ge"}], "optical_modes_by_where_symmetry_allows_them": {"Raman": "4A1g + 5Eg", "infrared": "4A2u + 5Eu", "neither Raman nor infrared": "A1u + A2g"}}, "ground_state": {"method": "r²SCAN", "program": "dft", "energy_above_hull_meV_per_atom": 0, "magnetic_order": "antiferromagnetic"}, "notes_on_the_results": {"notes": ["In r²SCAN the crystal has no gap, so any laser would be in resonance.", "A separate calculation of its harmonic spectrum, by frozen waves, found no imaginary mode at its own wavevectors."]}, "run_times": {"this_property": ["r²SCAN finite-difference Γ-point phonons with their ground state (22 atoms, 392 k-points, spin-polarised): 68 min on 16 vCPUs (AMD EPYC)."]}}